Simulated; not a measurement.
{"formula": "Rb3Tl2InI6", "space_group": "C2/m", "property": "Bader charges", "method": {"name": "r²SCAN+rVV10, with Bader's analysis of the density", "program": "our DFT code", "known_error": "In our tests on over 100 crystals, our DFT code's and VASP's mean charges of an element differed by 0.01 e in the median, and by about 0.3 e at most, in perchlorates, where our DFT code's match a calculation with all the electrons."}, "notes": ["A Bader charge is not an oxidation state: in a salt it's usually smaller, and in an alloy it also counts how the atoms share the space.", "Our own script averages the atoms' charges, and gives any maximum of the density on a bond between two like atoms of a non-metal or metalloid to those atoms.", "The values leave out spin–orbit coupling.", "The remaining notes are on the crystal's structure and ground state.", "Without spin–orbit coupling, the gap in r²SCAN+rVV10 of a halide of Tl or Pb is typically about 10% too narrow.", "With spin–orbit coupling a gap in r²SCAN+rVV10 is usually too narrow, so it needn't be nearer the real one than the gap without."], "values": {"mean_charges_e": {"Rb": 0.82, "Tl": 0.6, "In": 0.64, "I": -0.72}, "mean_basin_volumes_Å3": {"Rb": 30.3, "Tl": 34.6, "In": 33.7, "I": 57.6}}, "structure": {"cell": {"a": 21.99, "b": 5.034, "c": 10.093, "beta": 103.51}, "sites": [["Rb", "2a", 0, 0, 0], ["Rb", "4i", 0.3332, 0, 0.6666], ["Tl", "4i", 0.3335, 0, 0.1669], ["In", "2c", 0, 0, 0.5], ["I", "4i", 0.1636, 0, 0.5894], ["I", "4i", 0.1692, 0, 0.0771], ["I", "4i", 0.4976, 0, 0.2577]], "relaxed_in": "r²SCAN+rVV10", "starting_structure": "a calculated one from the Alexandria database"}, "ground_state": {"method": "r²SCAN+rVV10", "program": "our DFT code", "energy_above_hull_meV_per_atom": 27, "magnetic_order": "none"}, "run_times": {"this_property": ["Our DFT code, r²SCAN+rVV10 single point with Bader charges (12 atoms, 80 k-points): 23 s on 16 vCPUs (AMD EPYC)."]}}